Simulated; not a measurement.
{"formula": "Cs2LaPu3O12", "space_group": "C2/m", "property": "relaxed structure and formation energy", "method": {"name": "r²SCAN+U (U = 1 eV on Pu)", "program": "dft", "known_error": "On 18 oxides and halides of Np and Pu in our tests, each left out of the fit of its elements' energies, it missed measured formation enthalpies by 0.04 eV per atom on average, but, partly against estimated enthalpies, it put some halides 0.05 to 0.27 too low."}, "notes": ["A learned potential took the relaxation's first steps, and DFT finished it. No distortion of lower symmetry was looked for, except any that an order of spins or orbitals brings, so the crystal may be unstable against one.", "The values with spin–orbit coupling rest on a further run, with no atom moved and the spins started along c. All the others leave it out.", "The hull is built from a list of measured and predicted phases of these elements, in the same method. Most of those were relaxed by a learned potential and then loosely by DFT, which in a few left the potential's cell as it was.", "The energies of the metals with a U, and of O₂, F₂ and Cl₂, each have a shift that is fitted to measured formation enthalpies.", "The density takes Pu's mass number as 244.", "A label such as Pu1 counts that element's sites, in the structure's order.", "The formation energy is relative to bcc Cs, double hcp La, Pu's fitted energy and O₂'s fitted energy.", "Our list of phases has no other structure of this formula, so none was compared.", "The moments on plutonium are the spins alone, without the orbital moment, which opposes the spin and is usually as large or larger. The real moments on plutonium, and their order, may be quite different, or they may vanish.", "Plutonium has no stable isotope, so this crystal is radioactive.", "Its gap is called direct or indirect in the zone of the magnetic cell, which is twice as large as the crystal's primitive cell and folds its bands.", "The formation energy isn't corrected for spin–orbit coupling.", "In our tests on NpO₂ and PuO₂, the gap in r²SCAN+U was 0.9 to 1.4 eV too narrow (against the measured gaps in McCleskey et al., J. Appl. Phys. 113, 013515, 2013).", "With spin–orbit coupling a gap in r²SCAN+U is usually too narrow, so it needn't be nearer the real one than the gap without.", "r²SCAN+U can choose the wrong magnetic order, or give one to a crystal that really has none.", "With a U, an order of the f orbitals can distort a crystal far more than it really does."], "caution": "Some of these results are doubtful; see the notes after them.", "structure": {"cell": {"a": 12.48, "b": 7.875, "c": 8.006, "beta": 123.41}, "sites": [["Cs", "4i", 0.3741, 0, 0.6138], ["La", "2a", 0, 0, 0], ["Pu", "2c", 0, 0, 0.5], ["Pu", "4e", 0.25, 0.25, 0], ["O", "4i", 0.0758, 0, 0.3409], ["O", "4i", 0.2221, 0, 0.0863], ["O", "8j", 0.103, 0.2955, 0.9886], ["O", "8j", 0.127, 0.1816, 0.6766]], "relaxed_in": "r²SCAN+U (U = 1 eV on Pu)", "before_relaxation": {"source": "a calculated one from the Alexandria database", "space_group": "R-3m", "cell": {"a": 8.061, "c": 18.927}, "sites": [["Cs", "6c", 0, 0, 0.3808], ["La", "3a", 0, 0, 0], ["Pu", "9d", 0.5, 0, 0.5], ["O", "18h", 0.1249, 0.8751, 0.1759], ["O", "18h", 0.1491, 0.8509, 0.9349]]}}, "values": {"formation_energy_eV_per_atom": -2.704, "energy_above_hull_meV_per_atom": 24, "band_gap_eV": 1.51, "gap_is_direct": true, "least_direct_gap_eV": 1.51, "density_g_per_cm3": 6.72, "volume_Å3_per_atom": 18.25, "magnetic_order": "antiferromagnetic", "kind_of_order_is_decided_in_this_method": true, "net_moment_μB_per_formula_unit": 0.0, "band_gap_with_spin_orbit_eV": 1.33, "dimensions_of_bonding": 3, "is_polar": false, "nearest_neighbours_Å": {"Pu–O": 1.82, "La–O": 2.35, "Cs–O": 3.11}, "neighbours": {"Cs": "10 O at 3.11 to 3.68 Å [2 more O at 3.84 Å]", "La": "8 O (2 at 2.35, 2 at 2.46 and 4 at 2.68 Å) [distorted LaO₈ hexagonal bipyramid]", "Pu1": "6 O (2 at 1.96 and 4 at 2.02 Å) [PuO₆ octahedron]", "Pu2": "6 O (2 at 1.82, 2 at 2.18 and 2 at 2.23 Å, the nearest two 180° apart) [PuO₆ octahedron, uneven bonds, angles 82 to 98°]", "O1": "1 Pu at 1.96 Å, 1 La at 2.35 Å and 1 Cs at 3.11 Å", "O2": "2 Pu at 2.18 Å (129° apart), 1 La at 2.46 Å and 1 Cs at 3.55 Å", "O3": "1 Pu at 1.82 Å, 1 La at 2.68 Å and 2 Cs at 3.21 and 3.44 Å", "O4": "2 Pu at 2.02 and 2.23 Å (139° apart) and 2 Cs at 3.41 and 3.68 Å"}, "shortest_distances_of_other_pairs_Å": {"La–Pu": 3.69, "Pu–Pu": 3.94}, "lowest_mixture_of_other_formulas": [{"formula": "CsPuO4", "space_group": "P2_1/c", "share_of_atoms": 0.667, "formation_energy_eV_per_atom": -2.352, "structure_is_by_analogy": true}, {"formula": "LaPuO4", "space_group": "R-3m", "share_of_atoms": 0.333, "formation_energy_eV_per_atom": -3.48, "structure_is_by_analogy": true}], "energy_above_that_mixture_meV_per_atom": 24}, "notes_on_the_results": {"notes": ["The crystal's relaxation began in space group R-3m with 18 atoms in the primitive cell, and didn't keep that symmetry.", "Through its 8 O, La shares edges with 4 Pu, and corners with 2 Pu. Through its 6 O, Pu1 shares corners with 2 La and 4 Pu (Pu–O–Pu 139°). Through its 6 O, Pu2 shares edges with 2 La, and corners with 4 Pu (Pu–O–Pu 129 to 139°). That count leaves out Cs.", "Occupations of the f shells' natural orbitals, out of 1 for each spin, with U = 1 eV on Pu: Pu1, majority 0.99, 0.54, 0.48 × 2, 0.23, 0.22 × 2 and minority 0.40, 0.33 × 2, 0.22, 0.21, 0.20, 0.00; Pu2, majority 0.99, 0.98, 0.64, 0.32, 0.30, 0.20, 0.14 and minority 0.52, 0.23, 0.22, 0.15, 0.12, 0.06, 0.00. These 5f orbitals are found without spin–orbit coupling, which would mix them, so the real states are combinations of them.", "The electrons with a U may settle in several states, and this is the lowest that a search found in this cell. The orbitals with a U have less symmetry than the starting structure, and the atoms were free to follow.", "Its band edges weren't searched for again with spin–orbit coupling, so its gap with that may be too wide."]}, "run_times": {"relaxation_and_ground_state": ["The learned potential PET-OMat, first guess at the structure, which DFT may not use (18 atoms): 10 s on 4 vCPUs (AMD EPYC).", "r²SCAN+U single point, 13 runs (18 atoms): from 35 s (24 k-points, light settings) to 5.5 min (3×3×3 k-mesh, spin-polarised) on 4 vCPUs (Intel Xeon), summing to 21 min.", "r²SCAN+U single point, 19 runs (spin-polarised): from 25 s (36 atoms, 15 k-points, light settings) to 2.5 min (36 atoms, 64 k-points) on 16 vCPUs (Intel Xeon), summing to 23 min.", "r²SCAN+U search for the lowest filling of the orbitals, 3 runs (spin-polarised, light settings): from 60 s (36 atoms, 4 k-points) to 6.8 min (18 atoms, 2×2×2 k-mesh) on 4 vCPUs (Intel Xeon), summing to 10 min.", "r²SCAN+U relaxation, 4 runs (18 atoms, spin-polarised): from 89 s (60 k-points, 2 steps) to 19 min (4×4×4 k-mesh, 24 steps) on 16 vCPUs (Intel Xeon), summing to 28 min.", "r²SCAN+U single point with band energies, 3 runs (36 atoms, spin-polarised): from 49 s (15 k-points, bands at 9 k-points) to 2.9 min (64 k-points, bands at 52 k-points) on 16 vCPUs (Intel Xeon), summing to 6.3 min.", "r²SCAN+U+SOC single point with band energies (36 atoms, 15 k-points, bands at 9 k-points): 13 min on 16 vCPUs (Intel Xeon).", "Together these used 21 vCPU-hours."]}}